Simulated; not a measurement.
{"material": "amorphous SiO₂/largely crystalline HfO₂ with an oxide layer of W, at 3.6×10¹⁴ cations/cm²", "family": "thinner and thicker dipole layers between amorphous silica and largely crystalline hafnia", "design": {"dopant": "W", "codopant": null, "share": 50, "cations": 4}, "added_cations_1e14_per_cm2": {"W": 3.63}, "method": "Learned potentials made this structure. NEP89 quenched the two films, and PET-MAD relaxed them, and then, with every mass set to 25 u, melted the middle of the stack at 5000 K, held it at 3200 K for 4.5 ps, cooled it to 1400 K in 9 ps and then to 100 K, and relaxed it. r²SCAN at 500 eV (PAW, Γ point, dipole correction) then relaxed it for up to 12 steps, towards 0.12 eV/Å. Atoms tagged 0 stayed where the potentials put them, and those tagged 2 moved as one body. The undoped stacks' and crystalline oxides' values were calculated beforehand in the DFT code, with the same PAW files. A threshold shift is the vacuum step of a blank, which is the same stack with a layer of HfO₂, less this stack's. The blank's layer has as many cations as this one. What HSE06 adds to the blank is taken from a blank with eight. No cell was tested for whether bonds still join the silica to the hafnia.", "check_against_measurements": "At this dose the method failed its check. With La, Al and Y, mean shifts from the blank were 0.165 V off, where predicting no shift gives 0.166, though the three came out in the measured order. From the stack with no layer, which wasn't the check's zero, they were 0.05 V off. The measured values were interpolated or scaled from other doses, and the other elements and quantities are unchecked at this one. No measured shift was compared for W.", "limits": "There is no silicon channel, gate metal or fixed charge, and the layer was put at the interface by hand. The potentials have no explicit long-range electrostatics. PET-MAD's energies favour large dipoles more than r²SCAN's do, so it probably exaggerates differences between layers. The slab's free faces can set its gap. The melt's height is fixed by an assumed volume for each oxide, which the added thickness mostly repeats.", "note": "This is one small glass. Its step scatters from glass to glass by 0.6 to 1.2 V, depending on the layer, so only the mean of many is a prediction. A state's shares are as the DFT code divides it among the atoms, and another division would give other shares.", "zero_of_the_shifts": "The blank only adds HfO₂ to HfO₂, which should shift nothing, yet its vacuum step lies 0.21 ± 0.05 V from that of the stack with no layer, for an unknown cause. So the zero of these shifts is unsure by about that much, and those from the blank were mostly more negative than the measured ones. This layer's mean shift is negative from the blank and positive from the stack with no layer, so the calculation doesn't show which way it moves a threshold.", "threshold_shift_of_all_cells_V": {"mean": -0.189, "standard_error": 0.075, "cells": 126, "mean_from_the_stack_with_no_layer": 0.023}, "r2SCAN": {"vacuum_step_hafnia_less_silica_eV": -0.898, "slab_gap_eV": 3.12, "highest_filled_state_shares": {"Si": 0.0, "O": 0.93, "Hf": 0.07, "W": 0.0}, "lowest_empty_state_shares": {"Si": 0.0, "O": 0.36, "Hf": 0.09, "W": 0.55}, "threshold_shift_V": -0.283, "largest_force_left_eV_per_angstrom": 0.077, "dopants": {"W": {"effective_coordination_number": 4.43, "oxygen_bond_angstrom": 1.822, "share_of_its_oxygens_on_Si": 0.21, "share_of_its_oxygens_on_Hf": 0.68}}, "Si_O_Si_bridges": 45, "oxygens_on_one_Si": 6, "O_O_bonds": 0}, "structure_from_the_learned_potentials": {"cell_angstrom": [10.5, 10.5, 29.0], "elements": "Si Si O O O Si O Si Si O O Si O O Si O O O O O O Si O O Si Si Si Si O O O Si O O O O Si O Si O O O O O Si O O O Si O O Si O Si O O Si O O O Si O Si O O O O O Si O Si O O O O Hf O Hf O Hf O O Hf O Hf Hf O O Hf O O O Hf O Hf O Hf O O O Hf O Hf O Hf Hf O Hf O O O O O O O O O O O O Hf O O O O Hf Hf O O Hf O O O Hf Hf Hf O Hf O O Hf O O O O O O W O O W O O O O O O W O W", "tags": "0110110001000111101101101011110110011101111111001001001110100000110001002121111122221222211212122111112211122121112121212212121212222122211122111111111111111111", "positions_angstrom": [[5.265, 9.789, 6.391], [7.495, 5.804, 9.373], [0.669, 6.52, 14.003], [4.364, 3.748, 6.796], [8.579, 5.374, 10.506], [1.978, 3.765, 14.194], [2.082, 4.79, 7.447], [4.171, 7.804, 8.405], [0.012, 1.104, 7.118], [3.574, 9.632, 12.095], [4.382, 6.175, 8.124], [0.307, 8.926, 6.127], [2.952, 1.602, 7.601], [9.471, 1.458, 13.109], [8.997, 8.488, 11.502], [8.263, 3.708, 13.186], [6.64, 5.022, 15.266], [5.263, 8.869, 7.769], [10.001, 3.288, 11.25], [8.48, 10.011, 11.758], [6.665, 4.502, 8.917], [3.719, 8.108, 11.573], [1.803, 2.933, 9.337], [0.81, 10.486, 6.23], [8.471, 0.166, 13.228], [8.231, 9.89, 6.364], [0.905, 6.882, 12.425], [6.468, 6.893, 11.736], [2.929, 4.194, 12.928], [7.008, 7.16, 17.495], [0.596, 0.721, 8.616], [6.837, 3.855, 12.446], [0.472, 3.484, 13.652], [3.448, 6.298, 5.755], [4.139, 8.991, 5.465], [7.83, 7.621, 12.209], [2.883, 0.517, 11.714], [6.905, 3.027, 11.013], [2.056, 1.378, 8.934], [2.444, 7.272, 12.109], [9.227, 8.252, 9.941], [7.12, 0.454, 13.995], [6.488, 6.857, 10.101], [6.497, 5.406, 12.283], [10.051, 4.719, 10.494], [3.737, 1.79, 12.118], [1.498, 8.148, 5.336], [10.365, 4.466, 8.923], [9.687, 3.034, 12.808], [6.758, 9.815, 5.705], [2.825, 8.132, 7.546], [5.831, 3.44, 9.844], [8.307, 6.558, 8.216], [2.994, 7.885, 5.938], [3.858, 8.056, 9.962], [2.692, 0.509, 10.112], [4.145, 3.34, 12.254], [8.932, 0.849, 6.755], [10.456, 8.173, 12.134], [9.318, 9.075, 5.437], [3.603, 5.219, 7.016], [0.397, 2.699, 7.008], [4.455, 2.186, 7.403], [5.073, 0.924, 6.566], [4.532, 3.918, 10.753], [0.509, 5.698, 11.369], [5.297, 2.321, 8.802], [10.45, 8.149, 7.545], [1.056, 3.74, 8.116], [5.103, 7.585, 12.221], [9.045, 8.014, 8.374], [8.076, 9.159, 7.796], [2.092, 5.687, 23.605], [0.536, 5.623, 17.661], [9.087, 5.687, 23.601], [6.594, 0.311, 15.949], [4.061, 7.185, 17.607], [3.89, 5.653, 19.404], [2.285, 6.963, 19.598], [8.831, 8.531, 17.76], [9.08, 2.878, 23.661], [2.086, 0.436, 23.611], [0.338, 1.728, 23.239], [0.342, 0.475, 21.655], [7.479, 0.663, 19.47], [9.094, 9.566, 22.141], [9.092, 0.438, 23.612], [0.337, 3.201, 21.852], [3.839, 6.977, 23.237], [9.581, 9.721, 14.069], [1.855, 7.616, 16.382], [5.589, 8.127, 23.664], [7.171, 5.768, 19.44], [5.585, 0.436, 23.597], [0.436, 10.479, 19.411], [7.347, 0.47, 21.655], [2.09, 4.314, 22.134], [8.736, 3.161, 15.878], [1.933, 4.509, 20.008], [9.631, 7.242, 16.218], [2.742, 3.079, 16.94], [5.608, 1.004, 19.769], [9.084, 4.312, 22.135], [7.325, 5.723, 21.655], [0.28, 6.374, 19.574], [3.602, 0.695, 19.405], [1.999, 10.399, 17.911], [5.582, 4.317, 22.138], [2.092, 2.879, 23.662], [0.352, 8.289, 18.655], [2.089, 8.129, 23.663], [9.505, 1.768, 19.221], [0.39, 1.267, 15.47], [9.885, 10.325, 17.586], [7.344, 8.447, 21.852], [9.06, 9.792, 20.036], [5.584, 5.685, 23.616], [6.968, 9.389, 18.653], [3.827, 0.468, 21.65], [7.59, 1.371, 17.491], [5.59, 9.558, 22.134], [5.582, 2.877, 23.662], [4.322, 9.31, 18.914], [3.84, 8.443, 21.844], [2.755, 2.586, 14.974], [3.834, 1.728, 23.231], [9.634, 1.724, 17.066], [3.836, 3.191, 21.836], [5.548, 4.554, 20.071], [7.338, 6.976, 23.239], [0.342, 8.447, 21.842], [0.344, 5.724, 21.65], [7.332, 3.197, 21.842], [0.478, 3.187, 19.571], [0.342, 6.981, 23.233], [2.091, 9.565, 22.136], [3.843, 5.72, 21.653], [2.453, 8.502, 18.248], [3.615, 4.59, 17.782], [2.13, 9.59, 20.133], [7.335, 1.73, 23.233], [9.094, 8.127, 23.664], [3.855, 1.792, 17.798], [7.123, 4.377, 17.955], [1.462, 0.655, 12.535], [9.42, 4.533, 19.973], [7.964, 9.508, 16.191], [5.558, 8.225, 17.848], [5.28, 9.347, 16.409], [5.581, 7.016, 19.55], [7.033, 3.704, 16.269], [1.75, 1.676, 19.848], [8.827, 6.99, 19.309], [5.495, 3.296, 13.162], [1.756, 4.781, 15.473], [0.768, 2.9, 17.58], [5.891, 2.376, 15.846], [0.69, 0.114, 14.155], [1.826, 9.502, 14.724], [0.696, 6.4, 15.962]]}, "structure_after_r2SCAN": {"cell_angstrom": [10.5, 10.5, 29.0], "elements": "Si Si O O O Si O Si Si O O Si O O Si O O O O O O Si O O Si Si Si Si O O O Si O O O O Si O Si O O O O O Si O O O Si O O Si O Si O O Si O O O Si O Si O O O O O Si O Si O O O O Hf O Hf O Hf O O Hf O Hf Hf O O Hf O O O Hf O Hf O Hf O O O Hf O Hf O Hf Hf O Hf O O O O O O O O O O O O Hf O O O O Hf Hf O O Hf O O O Hf Hf Hf O Hf O O Hf O O O O O O W O O W O O O O O O W O W", "tags": "0110110001000111101101101011110110011101111111001001001110100000110001002121111122221222211212122111112211122121112121212212121212222122211122111111111111111111", "positions_angstrom": [[5.265, 9.789, 6.391], [7.548, 5.77, 9.389], [0.903, 6.411, 14.007], [4.364, 3.748, 6.796], [8.638, 5.325, 10.513], [2.101, 3.629, 14.198], [2.082, 4.79, 7.447], [4.171, 7.804, 8.405], [0.012, 1.104, 7.118], [3.696, 9.602, 12.049], [4.382, 6.175, 8.124], [0.307, 8.926, 6.127], [2.952, 1.602, 7.601], [9.641, 1.377, 13.147], [9.136, 8.418, 11.507], [8.347, 3.583, 13.186], [6.951, 4.818, 15.326], [5.263, 8.869, 7.769], [10.083, 3.236, 11.27], [8.67, 9.953, 11.767], [6.665, 4.502, 8.917], [3.843, 8.064, 11.582], [1.808, 2.932, 9.334], [0.81, 10.486, 6.23], [8.679, 0.065, 13.255], [8.231, 9.89, 6.364], [1.055, 6.787, 12.432], [6.588, 6.854, 11.785], [2.999, 4.098, 12.914], [7.361, 6.978, 17.457], [0.596, 0.721, 8.616], [6.925, 3.806, 12.46], [0.569, 3.425, 13.693], [3.448, 6.298, 5.755], [4.139, 8.991, 5.465], [7.959, 7.579, 12.232], [3.008, 0.485, 11.665], [6.947, 3.009, 11.002], [2.056, 1.378, 8.934], [2.582, 7.201, 12.089], [9.296, 8.218, 9.933], [7.34, 0.294, 14.057], [6.566, 6.813, 10.154], [6.631, 5.373, 12.354], [10.113, 4.671, 10.517], [3.908, 1.737, 12.019], [1.498, 8.148, 5.336], [10.365, 4.466, 8.923], [9.797, 2.954, 12.834], [6.758, 9.815, 5.705], [2.825, 8.132, 7.546], [5.863, 3.429, 9.846], [8.307, 6.558, 8.216], [2.994, 7.885, 5.938], [3.94, 8.035, 9.967], [2.722, 0.489, 10.078], [4.24, 3.294, 12.244], [8.932, 0.849, 6.755], [10.596, 8.066, 12.111], [9.318, 9.075, 5.437], [3.603, 5.219, 7.016], [0.397, 2.699, 7.008], [4.455, 2.186, 7.403], [5.073, 0.924, 6.566], [4.593, 3.94, 10.765], [0.611, 5.62, 11.374], [5.297, 2.321, 8.802], [10.45, 8.149, 7.545], [1.056, 3.74, 8.116], [5.224, 7.565, 12.249], [9.045, 8.014, 8.374], [8.076, 9.159, 7.796], [2.446, 5.494, 23.639], [0.843, 5.481, 17.67], [9.442, 5.494, 23.636], [6.887, 0.104, 16.019], [4.416, 6.943, 17.639], [4.229, 5.429, 19.414], [2.634, 6.755, 19.617], [9.175, 8.359, 17.8], [9.435, 2.684, 23.695], [2.441, 0.243, 23.645], [0.693, 1.535, 23.273], [0.697, 0.282, 21.69], [7.822, 0.461, 19.507], [9.449, 9.372, 22.176], [9.447, 0.245, 23.647], [0.692, 3.008, 21.887], [4.194, 6.783, 23.272], [9.805, 9.61, 14.049], [2.199, 7.456, 16.379], [5.944, 7.933, 23.699], [7.548, 5.539, 19.491], [5.94, 0.243, 23.632], [0.787, 10.28, 19.454], [7.702, 0.276, 21.689], [2.445, 4.121, 22.168], [9.034, 2.927, 15.863], [2.286, 4.315, 20.037], [9.951, 7.13, 16.239], [3.062, 2.866, 16.902], [5.945, 0.786, 19.786], [9.439, 4.119, 22.17], [7.68, 5.53, 21.69], [0.624, 6.192, 19.61], [3.944, 0.488, 19.425], [2.327, 10.186, 17.946], [5.937, 4.123, 22.172], [2.446, 2.685, 23.696], [0.695, 8.106, 18.704], [2.444, 7.936, 23.698], [9.849, 1.584, 19.268], [0.656, 1.084, 15.5], [10.214, 10.152, 17.631], [7.698, 8.254, 21.887], [9.405, 9.597, 20.072], [5.939, 5.491, 23.65], [7.31, 9.183, 18.691], [4.182, 0.274, 21.684], [7.911, 1.194, 17.542], [5.945, 9.365, 22.168], [5.937, 2.684, 23.696], [4.655, 9.103, 18.926], [4.195, 8.25, 21.879], [2.884, 2.409, 14.906], [4.189, 1.534, 23.266], [9.947, 1.541, 17.118], [4.191, 2.998, 21.871], [5.894, 4.352, 20.094], [7.693, 6.783, 23.274], [0.697, 8.254, 21.877], [0.698, 5.531, 21.685], [7.687, 3.004, 21.877], [0.837, 2.986, 19.608], [0.697, 6.787, 23.268], [2.446, 9.371, 22.17], [4.198, 5.527, 21.688], [2.795, 8.297, 18.275], [3.921, 4.357, 17.796], [2.488, 9.39, 20.166], [7.69, 1.537, 23.268], [9.449, 7.933, 23.699], [4.131, 1.566, 17.784], [7.502, 4.158, 17.998], [1.621, 0.635, 12.531], [9.761, 4.348, 20.007], [8.301, 9.368, 16.229], [5.908, 7.985, 17.886], [5.61, 9.106, 16.449], [5.964, 6.805, 19.572], [7.352, 3.489, 16.311], [2.095, 1.474, 19.884], [9.164, 6.802, 19.326], [5.573, 3.267, 13.175], [1.994, 4.635, 15.487], [1.12, 2.7, 17.613], [6.168, 2.188, 15.913], [0.918, -0.014, 14.139], [2.06, 9.339, 14.62], [0.997, 6.269, 15.982]]}, "run_times": ["melt and quench of 2 cells with the learned potential PET-MAD, 64 runs (160 atoms): 2,167 to 4,503 s each on 4 vCPUs (AMD EPYC, Intel Xeon).", "r²SCAN relaxation, 128 runs (160 atoms): 120 to 863 s each on 16 vCPUs (AMD EPYC, Intel Xeon).", "HSE06 single point, 4 runs (160 atoms): 440 to 1,287 s each on 16 vCPUs (AMD EPYC, Intel Xeon)."]}